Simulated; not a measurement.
{"formula": "La4AuSn", "space_group": "P2_1/m", "property": "magnetic ground state among collinear orders", "method": {"name": "r²SCAN", "program": "dft", "known_error": "On metals with no moment on V to Ni or in an f shell in our tests, it told rightly whether a magnet has a net moment or is an antiferromagnet in 4 of 7, gave moments to 7 of 18 that have no magnetic order, and made weak magnets' moments several times too large. Its competing phases and elements may have used any of our builds. Put on one zero, their energies agreed within 0.13 meV per atom in nine of ten, but about one magnetic run in fifty ended in another state."}, "notes": ["The moments are spins alone, and a site's is that within a sphere whose radius is about 0.4 of its atom's shortest bond.", "A label such as La1 counts that element's sites, in the structure's order.", "The polarisation is averaged over about 0.1 eV.", "The values leave out spin–orbit coupling."], "caution": "Some of these results are doubtful; see the notes after them.", "structure": {"cell": {"a": 5.641, "b": 7.272, "c": 9.295, "beta": 98.51}, "sites": [["La", "2e", 0.1814, 0.25, 0.0492], ["La", "2e", 0.7834, 0.25, 0.6264], ["La", "4f", 0.3119, 0.526, 0.7235], ["Au", "2e", 0.6635, 0.25, 0.9467], ["Sn", "2e", 0.2261, 0.25, 0.4119]], "relaxed_in": "r²SCAN", "starting_structure": "a calculated one from the Alexandria database"}, "values": {"magnetic_order": "ferrimagnetic", "kind_of_order_is_decided_in_this_method": false, "net_moment_μB_per_formula_unit": 0.09, "magnetisation_T": 0.006, "site_moments_μB": {"La1": -0.04, "La2": 0.05, "La3": 0.07, "Sn": -0.03}, "spin_polarisation_at_fermi_level_percent": 4, "list_of_orders": [{"order": "weak moments", "energy_meV_per_magnetic_atom": 0}, {"order": "no moments", "energy_meV_per_magnetic_atom": 3.9}]}, "ground_state": {"method": "r²SCAN", "program": "dft", "energy_above_hull_meV_per_atom": 55}, "notes_on_the_results": {"notes": ["By their coarse meshes of k-points, the list's energies can be several meV off.", "The magnetic order is undecided, since the lowest states are too close to rank with confidence. The values are for one of them. Spins are parallel out to 3.60 Å, and opposed in all of the La1–La3 pairs at 3.67 Å and in all at 3.79 Å. DFT often gives a metal weak moments that the real one lacks, so this one's may not be real.", "No state is clearly lower than this one, of those found from nine collinear starts. The list's distances and energies, per La, are from rougher runs with fewer k-points, on the structure relaxed from parallel spins. With the two compared states relaxed and with the full k-points, the best other state whose large spins aren't parallel, which has no moments, lies 3.5 meV per La higher. One rougher run, whose opposed spins are slight within the atomic spheres, ended 2.4 meV per La above parallel spins, and isn't counted among the other states."]}}